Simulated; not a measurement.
{"formula": "Hf2Nb2C3", "space_group": "C2/m", "property": "Bader charges", "method": {"name": "r²SCAN, with Bader's analysis of the density", "program": "our DFT code", "known_error": "In our tests on over 100 crystals, our DFT code's and VASP's mean charges of an element differed by 0.01 e in the median, and by about 0.3 e at most, in perchlorates, where our DFT code's match a calculation with all the electrons."}, "notes": ["Sites are numbered by element in the order of the structure's list, and are given only where an element's atoms differ by 0.05 e or more.", "A Bader charge is not an oxidation state: in a salt it's usually smaller, and in an alloy it also counts how the atoms share the space.", "Our own script averages the atoms' charges, and gives any maximum of the density on a bond between two like atoms of a non-metal or metalloid to those atoms.", "Electrons between the atoms, as in an electride, count as an atom's unless the density has a maximum there.", "The values leave out spin–orbit coupling."], "structure": {"cell": {"a": 10.813, "b": 3.239, "c": 5.512, "beta": 103.17}, "sites": [["Hf", "4i", 0.379, 0, 0.1329], ["Nb", "4i", 0.1386, 0, 0.3578], ["C", "2a", 0, 0, 0], ["C", "4i", 0.2502, 0, 0.749]], "relaxed_in": "r²SCAN", "starting_structure": "a calculated one from the Alexandria database"}, "values": {"mean_charges_e": {"Hf": 1.83, "Nb": 1.24, "C": -2.04}, "charges_of_unlike_sites_e": {"C1": -2.12, "C2": -2.01}, "mean_basin_volumes_Å3": {"Hf": 12.6, "Nb": 15.2, "C": 12.8}}, "ground_state": {"method": "r²SCAN", "program": "our DFT code", "energy_above_hull_meV_per_atom": 20, "magnetic_order": "none"}, "run_times": {"this_property": ["Our DFT code, r²SCAN single point with Bader charges (7 atoms, 972 k-points): 10 s on 16 vCPUs (Intel Xeon)."]}}